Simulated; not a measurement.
{"property": "core-level binding energies and their shifts (XPS)", "surface": "bare Si(100), with buckled dimers (p(2×2))", "species": "tBuNH2 (tert-butylamine), adsorbed whole. Its N is bonded to 1 Si of the surface.", "structure_from": "r²SCAN+rVV10 in our DFT code relaxed it, after a search with a learned potential. It's the lowest structure found in which the adsorbate stays whole, and its reactions, which may lead lower, weren't searched for. In that functional it lies at -1.91 eV from the clean slab and the free adsorbate.", "series": ["Core levels after adsorption of ammonia and the primary amines, RNH2, on bare Si(100), with buckled dimers (p(2×2)), changing the group R", "Core levels after adsorption of tBuNH2 on Si(100), changing how the surface is ended"], "slab": "The slab was cut from the bulk crystal, with 7 atomic layers and an H-capped back. The lowest 2 layers and their H are held. Here its cell has 56 Si, 27 H, 4 C and N in all, on 1.18 nm², which makes 0.85 of the added species per nm². The p(2×2) buckling stands in for the real face's closely related c(4×2).", "definition": "A binding energy is the energy that takes one electron out of that atom's core shell, with the other electrons relaxed and the nuclei held, as in the main line of an X-ray photoelectron spectrum (XPS). It counts from the clean face's vacuum level, with the substrate's own lines held where they are on the clean face, as spectra are aligned in practice. A measured spectrum counts from the sample's Fermi level, and so lies several eV lower, so it's the distances between the lines here, the substrate's included, that compare with one. A shift is this line less the other, so that a positive one is a higher binding energy. Its initial-state part is the change in the depth of the shell's Kohn–Sham level without a hole, and its final-state part is the rest, which is negative where the hole is better screened. Satellites, multiplets and vibrations are left out.", "method": "Plane-wave PAW DFT in VASP 6.6.1, in r²SCAN, HSE06 and PBEsol, all on that one structure, with a cutoff of 450 eV, real-space projectors, Gaussian smearing of 0.05 eV, a shifted 2×2 mesh, and the Coulomb kernel cut off across the vacuum. The PAW files are Si_GW, H, C and N_GW. Each energy is the difference of two self-consistent total energies, with and without the hole (ΔSCF). The hole is spherical and has no spin, and the rest of the core is frozen. The runs have no spin. The electron leaves the slab. Our own classical correction turns the thin slab, with a hole in every cell, into a thick solid with one hole. It treats the hole as a charge in a layered dielectric (after Komsa and Pasquarello, Phys. Rev. Lett. 110, 095505, 2013), whose permittivity is the slab's own answer to a field in r²SCAN. With a hole the bands' fillings are held, with few or no empty bands, so VASP's warnings of too few bands and of their order are expected. The energy is minimised until a step gains under 3 meV, or for at most 16 steps (twice, if those still gain over 30), in PBEsol from the ground state's orbitals, and then in each other functional from the last one's. That aims at the state which grows out of the ground state, though where the hole pulls an empty level down, electrons can drift into it. HSE06 took one point of that mesh, plus r²SCAN's change from there to the whole mesh. Charges are Bader's, from critic2, and count the hole's own. They're only a rough guide to a shift, since a hole makes its atom's basin swell, and the border between two atoms of one element moves easily. So a species' gain of Bader electrons overstates what the hole draws from the slab, most of all where its atom is bonded to the surface. A bond here is a distance within about 0.4 Å of the sum of two covalent radii.", "scale": "The calculation gives only differences, so each functional is made to match one measured line of each element, which no shift depends on: N 1s at 405.52 eV in NH3 gas (as given by Jana and Herbert, 2023); C 1s at 290.84 eV in CH4 gas (as given by Wang and Chong, 2025); Si 2p3/2 at 107.1 eV in SiH4 gas (our estimate from the 107.3 eV that Ozaki et al., 2016 give for Si 2p, which we take for the doublet's centre).", "known_errors": "Our lab check was on bare and ended faces of Si, Ge, diamond and SiC, small organic molecules on Si and Ge, and bare III–V faces. r²SCAN missed 31 measured shifts between two lines of one element in one sample by 0.12 eV on average, or 25% of their mean size (HSE06 by 0.12 eV and PBEsol by 0.14 eV), and by 0.6 at most, and had the right sign in 24 of the 25 of 0.2 eV or more. It missed 6 distances between lines of unlike elements by 0.17 eV on average, or 0.06% (HSE06 by 0.16 eV and PBEsol by 0.24 eV), and by 0.3 at most. In a change of those from one species or surface to another it missed by 0.23 eV, or 25% of the changes' mean size. That met our own marks. On the molecules by which we chose the PAW files, r²SCAN's shifts differed on average from those of all-electron PySCF, whose whole core relaxes, by 0.04 eV for N (1%; 8 molecules; 0.02 eV in the final-state part alone), 0.05 eV for C (1%; 10 molecules; 0.03 eV in the final-state part alone) and 0.18 eV for Si (7%; 6 molecules; 0.11 eV in the final-state part alone). In tests on a few insulators and semiconductors, a line moved by 0.03 eV on average and 0.16 at most with the holes twice as far apart, at the same coverage (21 holes, in PBEsol); by 0.03 eV on average and 0.10 at most with a thicker slab (9 holes, in PBEsol); by 0.01 eV on average and 0.08 at most with a finer k-mesh (15 holes, in PBEsol); by 0.03 eV on average and 0.13 at most with a cutoff of 600 eV and exact projectors (9 holes, in r²SCAN). No shift of a surface species from a free molecule was checked against measurements, and such a one also has the error of the face's vacuum level. The lines are for this coverage, and include the field of the species in the other cells. In three PBEsol tests outside metals, a quarter of the coverage moved a line by 0.14 to 0.37 eV, or 14 to 27% of the species' change to the vacuum level. A line also depends on its structure: bonds 0.02 Å shorter moved one molecule's Hf 4f by 0.22 eV.", "substrate": {"about": "Its own lines are of a hole on one atom near the clean slab's middle, which is only 4 Å under its outermost atoms, moved by their initial-state shifts to the mean of that element's atoms there.", "binding_energy_eV": {"Si 2p3/2": {"r²SCAN": 104.24, "HSE06": 104.29, "PBEsol": 104.34}}, "standard_deviation_of_those_atoms'_levels_in_r²SCAN_eV": {"Si": 0.17}, "electronic_permittivity_in_the_slab's_middle_in_r²SCAN": 12.7, "change_of_the_vacuum_level_from_the_clean_face's_in_r²SCAN_eV": -1.16}, "lines": [{"line": "N 1s", "atom": "N1", "which_is": "N in tBuNH2, bonded to 2 H and C, and to Si of the surface", "atoms_like_it_with_itself": 1, "bond_lengths_ang": {"H": [1.02, 1.03], "C": [1.53], "surface Si": [1.95]}, "height_over_the_clean_face's_outermost_heavy_atom_ang": 1.3, "binding_energy_eV": {"r²SCAN": 405.98, "HSE06": 406.03, "PBEsol": 405.87}, "shifts": [{"from": "free tBuNH2's N bonded to 2 H and C", "eV": {"r²SCAN": 1.45, "HSE06": 1.49, "PBEsol": 1.3}, "initial-state_part_in_r²SCAN_eV": 4.01, "final-state_part_in_r²SCAN_eV": -2.56}], "in_r²SCAN": {"bader_charge_without_and_with_the_hole_e": [-1.35, -1.4], "species'_gain_of_bader_electrons_with_the_hole": 0.25, "correction_for_the_hole's_images_already_included_eV": 2.69}}, {"line": "C 1s", "atom": "C2", "which_is": "C in tBuNH2, bonded to 3 C and N", "atoms_like_it_with_itself": 1, "bond_lengths_ang": {"C": [1.52, 1.52, 1.53], "N": [1.53]}, "height_over_the_clean_face's_outermost_heavy_atom_ang": 2.5, "binding_energy_eV": {"r²SCAN": 292.03, "HSE06": 292.09, "PBEsol": 292.02}, "shifts": [{"from": "free tBuNH2's C bonded to N and 3 C", "eV": {"r²SCAN": 0.55, "HSE06": 0.55, "PBEsol": 0.41}, "initial-state_part_in_r²SCAN_eV": 2.23, "final-state_part_in_r²SCAN_eV": -1.68}], "in_r²SCAN": {"bader_charge_without_and_with_the_hole_e": [0.29, -0.75], "species'_gain_of_bader_electrons_with_the_hole": 0.2, "correction_for_the_hole's_images_already_included_eV": 2.96}}, {"line": "C 1s", "atom": "C3", "which_is": "C in tBuNH2, bonded to 3 H and C", "atoms_like_it_with_itself": 3, "bond_lengths_ang": {"H": [1.09, 1.09, 1.09], "C": [1.52]}, "height_over_the_clean_face's_outermost_heavy_atom_ang": 2.8, "binding_energy_eV": {"r²SCAN": 290.25, "HSE06": 290.23, "PBEsol": 290.18}, "shifts": [{"from": "free tBuNH2's C bonded to 3 H and C", "eV": {"r²SCAN": -0.1, "HSE06": -0.13, "PBEsol": -0.21}, "initial-state_part_in_r²SCAN_eV": 1.54, "final-state_part_in_r²SCAN_eV": -1.64}], "in_r²SCAN": {"bader_charge_without_and_with_the_hole_e": [0.03, -1.15], "species'_gain_of_bader_electrons_with_the_hole": 0.16, "range_of_the_like_atoms'_initial-state_shifts_from_this_one_eV": [-0.04, 0.31], "correction_for_the_hole's_images_already_included_eV": 3.01}}, {"line": "Si 2p3/2", "atom": "Si4", "which_is": "surface Si bonded to 3 Si, and to N of the species", "atoms_like_it_with_itself": 1, "bond_lengths_ang": {"Si": [2.36, 2.37, 2.43], "species N": [1.95]}, "height_over_the_clean_face's_outermost_heavy_atom_ang": -0.4, "binding_energy_eV": {"r²SCAN": 105.03, "HSE06": 105.1, "PBEsol": 105.07}, "shifts": [{"from": "the substrate's own line", "eV": {"r²SCAN": 0.79, "HSE06": 0.8, "PBEsol": 0.73}, "initial-state_part_in_r²SCAN_eV": 0.66, "final-state_part_in_r²SCAN_eV": 0.13}], "in_r²SCAN": {"bader_charge_without_and_with_the_hole_e": [0.25, -0.56], "correction_for_the_hole's_images_already_included_eV": 2.39}}], "agreement_of_the_functionals": {"shifts_whose_sign_they_agree_on": 3, "shifts_whose_sign_they_disagree_on": 0, "other_shifts_within_0.1_eV_of_zero_in_one_or_more": 1, "their_mean_span": "0.13 eV, or 18% of the shifts' mean size"}, "clean_face's_top_atoms'_binding_energies_in_r²SCAN_eV": ["Si bonded to 3 Si, 0.0 Å deep: 103.74", "Si bonded to 4 Si, 1.5 Å deep: 104.27", "Si bonded to 3 Si, 0.7 Å deep: 104.46"], "structure": {"about": "In Å, with z along the outward normal. The atoms with lines are numbered, and the rest of the species and the slab's nearest atoms follow.", "cell_ang": [[10.872, 0.0, 0.0], [0.0, 10.872, 0.0], [0.0, 0.0, 24.0]], "atoms": ["N1 0.00 0.00 0.00", "C2 -0.72 -0.51 1.25", "C3 -0.22 -1.90 1.58", "Si4 0.39 -0.98 -1.65", "C -2.21 -0.50 0.95", "C -0.38 0.48 2.36", "H -0.48 -2.61 0.79", "H 0.86 -1.92 1.71", "H -0.69 -2.24 2.50", "H -2.75 -0.84 1.84", "H -2.56 0.51 0.71", "H -2.46 -1.17 0.13", "H 0.69 0.49 2.57", "H -0.90 0.18 3.28", "H -0.70 1.49 2.11", "H -0.50 0.84 -0.31", "H 0.93 0.35 0.28", "Si -1.52 -1.90 -2.69", "Si 1.32 0.88 -2.80", "Si 2.11 -2.64 -1.20", "Si -2.46 -3.61 -1.32", "Si 2.94 1.82 -1.31", "Si -3.33 2.77 -1.27", "Si -0.19 -3.11 -4.21", "Si 2.55 -0.42 -4.28", "Si 1.20 -4.29 -2.67"]}, "run_times": ["the ground state of a slab in VASP, in PBEsol and then r²SCAN, with its answer to a field (88 atoms): 511 s on 16 vCPUs (AMD EPYC).", "the ground state of a slab in VASP, in PBEsol and then r²SCAN and then HSE06 (88 atoms): 638 s on 16 vCPUs (AMD EPYC).", "a core hole of a slab in VASP, in PBEsol and then r²SCAN, 4 runs (88 atoms): 217 to 358 s each on 16 vCPUs (AMD EPYC).", "a core hole of a slab in VASP, in PBEsol and then r²SCAN and then HSE06, 4 runs (88 atoms): 311 to 592 s each on 16 vCPUs (AMD EPYC, Intel Xeon)."]}